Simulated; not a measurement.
{"formula": "Ag2CdSiS4", "space_group": "Pmn2_1", "property": "point defect", "of": {"defect": "S on Si's site"}, "method": {"name": "r²SCAN supercell at one k-point, searched from several starting structures in PBEsol, corrected for its size, and set against HSE06's band edges", "program": "VASP 6.6.1, with our DFT code for the band edges and the permittivity, and pydefect 0.10.1 for the correction", "known_error": "This sort of defect wasn't checked systematically, but donors' levels deeper than 0.1 eV were 0.4 eV from measured ones on average, and anion vacancies' 0.6 eV; formation energies were 0.5 eV off for Schottky and Frenkel pairs, nearly all in halides, and a like calculation of neutral oxygen vacancies was 0.8 eV off."}, "notes": ["Charges from +2 to −2 were calculated, in a supercell of 48 atoms whose images lie 9.7 Å apart. There, at one mean-value k-point, away from Γ, VASP relaxed 18 defect structures with PBEsol, and then, with r²SCAN, the best at each charge that the defect held. A relaxation stops, often at its first step in the second functional, once it is predicted to gain under 4 meV more in the first or 8 meV in the second, and that gain is counted. One that runs out of steps may have up to 50 meV left. The size correction (after Kumagai and Oba) uses a static permittivity of 8.1 to 9.3 by axis.", "Only the nearest neighbours are listed, so longer bonds may be left out.", "The remaining notes are on the crystal's structure and ground state.", "r²SCAN puts Cu's and Ag's filled d levels too high, so such a compound's gap is typically 0.6 to 1.1 eV too narrow, and can close."], "caution": "Some of these results are doubtful; see the notes after them.", "values": {"stable_charges": null, "transition_levels": null, "formation_energy_with_fermi_level_at_valence_band_top_eV": null, "formation_energy_with_fermi_level_in_mid_gap_eV": null}, "structure": {"cell": {"a": 7.649, "b": 7.043, "c": 6.607}, "sites": [["Ag", "4b", 0.2397, 0.1732, 0], ["Cd", "2a", 0, 0.3631, 0.4813], ["Si", "2a", 0, 0.6766, 0.9833], ["S", "2a", 0, 0.3945, 0.8677], ["S", "2a", 0, 0.6814, 0.3056], ["S", "4b", 0.2263, 0.828, 0.8799]], "relaxed_in": "r²SCAN", "starting_structure": "a calculated one from the Materials Cloud three-dimensional crystals database, as copied in the data set Massive Atomic Diversity"}, "ground_state": {"method": "r²SCAN", "program": "our DFT code", "energy_above_hull_meV_per_atom": 0, "magnetic_order": "none"}, "notes_on_the_results": {"notes": ["The band edges are HSE06's, by our DFT code, 2.2 eV apart. Aligned by the mean electrostatic potential, HSE06's valence-band top lies 0.50 eV below r²SCAN's, and its conduction-band bottom 0.20 eV above r²SCAN's, whose gap is 1.51 eV with the supercell's settings. Unless it is said below, a deep level stays put while those edges move, so its depth changes by that edge's shift.", "The defect's levels aren't settled, since at a charge of −2 the whole cell rearranged. Started from the same rearrangement, the perfect supercell gains nothing that matters in PBEsol, so the rearrangement is the defect's own, and reaches too far for this cell.", "The study goes on without counting those runs of the defect, so none of the numbers below is settled. As the Fermi level rises through the gap, the defect's charge goes from +2 to +1, then 0, then −1, then −2. (+2/+1) lies 0.05 eV above the valence-band top and 2.16 eV below the conduction-band bottom. (+1/0) lies 0.66 eV above the valence-band top and 1.54 eV below the conduction-band bottom. (0/−1) lies 1.31 eV above the valence-band top and 0.89 eV below the conduction-band bottom. (−1/−2) lies 1.86 eV above the valence-band top and 0.35 eV below the conduction-band bottom.", "At a charge of +2, it has 4 S at 2.05 to 2.15 Å, where Si had 4 S at 2.14 Å. At a charge of +1, with one unpaired electron and 51% of the atoms' spin on one S, it has 3 S at 2.05 to 2.21 Å, where Si had 4 S at 2.14 Å. At a charge of 0, it has 3 S at 2.11 to 2.43 Å, where Si had 4 S at 2.14 Å. At a charge of −1, with one unpaired electron and 69% of the atoms' spin on two S, it has 3 S at 2.14 to 2.39 Å, where Si had 4 S at 2.14 Å, and lies 0.6 Å off the site. At a charge of −2, it has 3 S at 2.20 to 2.45 Å, where Si had 4 S at 2.14 Å, and lies 0.9 Å off the site.", "Formation energy, not settled: 2.30 eV with the Fermi level in mid-gap (1.60 eV at the valence-band top and 1.07 eV at the conduction-band bottom), under the conditions of growth that favour the defect most, with chemical potentials, counted from the elements at 0 K, of 0.00 eV for S and −2.51 eV for Si, in equilibrium with solid AgS₂ (structure by analogy) and solid CdS from the Materials Project. Under the conditions that favour it least, it costs 2.23 eV more.", "At a charge of −1 the defect can capture a hole from the valence-band top, which frees 1.31 eV. Its luminescence isn't settled, since its levels aren't, so these numbers are only for information. The atoms then move, by 10.3 amu^½ Å in mass-weighted distance, and give 0.50 eV to phonons, so the emission peaks at 0.81 eV. Of that relaxation, 0.10 eV is the correction for the cell's size, mostly for the ions' polarisation beyond it. The motion and its forces are only those within the cell. By the forces that set off that motion, the phonons' mean energy is 17 meV, and so the Huang–Rhys factor is 31. That makes the band 0.22 eV wide at half its height in the cold, and 0.39 eV at 300 K. The two states' parabolas cross 0.33 eV up, which is the classical barrier to capture without light. Any error in HSE06's gap passes into these energies.", "At a charge of −2 at least one starting structure didn't settle, or rearranged the whole cell, and is left out. That near the valence-band top, and at so high a charge, (+2/+1) may not lie in the gap at all, given the error of the correction for the cell's size.", "These further numbers aren't settled. Another state at a charge of −2 isn't counted, since the whole cell rearranged. If it is counted, then by r²SCAN's own states, at +2, +1, 0, −1 and −2, (0/−2) lies 1.00 eV below the conduction-band bottom."]}, "run_times": {"this_property": ["Our DFT code, r²SCAN single point (16 atoms, 36 k-points): 16 s on 4 vCPUs (AMD EPYC).", "Our DFT code, HSE06 single point (16 atoms, 36 k-points): 73 s on 16 vCPUs (AMD EPYC).", "Our DFT code, r²SCAN single point with band energies (16 atoms, 54 k-points, bands at 4 k-points): 20 s on 4 vCPUs (AMD EPYC).", "Our DFT code, r²SCAN DFPT Γ-point phonons, permittivity and Born charges with their ground state (16 atoms, 48 k-points, further k-points of its own for the field's response): 98 s on 16 vCPUs (AMD EPYC).", "pydefect, finite-size charge corrections, 18 runs: 2 s each on 4 vCPUs (Intel Xeon), summing to 36 s.", "Its runs, timed or not, include those on the perfect crystal, and any on an element, but not those behind its hull of competing phases."]}}